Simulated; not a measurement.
{"formula": "Ca5Sn2P6", "space_group": "Pbam", "property": "lattice thermal conductivity", "of": {"temperature_K": 300}, "method": {"name": "the phonons' Boltzmann equation with three-phonon, four-phonon and isotope scattering, and wave-like tunnelling between branches, on forces from r²SCAN", "program": "The DFT code, phono3py 4.13 and FourPhonon 1.3, with our own scripts for the force constants", "known_error": "In our test of r²SCAN near 300 K on 44 crystals that are bonded in three dimensions, it lay typically 13% above single crystals' measured values and 50% above polycrystals', and one in ten was off by a factor of 2."}, "notes": ["The crystal is taken as perfectly ordered, and any mixing of its elements on one kind of site, as in a solid solution, would usually lower the conductivity, and greatly if their masses differ widely.", "The conductivity is a mean over directions, for the perfect lattice as it is at 0 K, whether or not that survives to this temperature.", "The force constants were fitted to the forces in 54 randomly displaced supercells, with Born charges found by perturbation theory with r²SCAN.", "The strongest bonds set the cubic forces' share, which says little of a loosely held atom.", "The carriers' medians are weighted by the heat that each mode carries, and that of the free path needn't be the product of the other two. These medians follow whichever modes still carry the heat, so more scattering can raise them.", "The carriers' speed along a direction is only its part that way, and the figures that name no direction are of the mean.", "Branches are counted from the lowest at each wavevector.", "The phonons' mesh has 195 wavevectors, and a listed mode's share of the heat is that of all its equivalent wavevectors together. The modes nearest Γ also stand for the longer waves that the mesh misses, so their shares, and those of the lowest frequencies, depend on the mesh.", "Tunnelling between branches is in the conductivity, and is left out of the shares of the heat and of the medians.", "An element's sites are numbered in the order in which the structure lists them.", "Wavevectors q are in the reciprocal axes of the conventional cell.", "The values leave out spin–orbit coupling."], "values": {"conductivity_W_per_m_K": 2.2, "conductivity_by_axis_W_per_m_K": {"a": 1.8, "b": 1.6, "c": 3.2}, "isotopically_pure_conductivity_W_per_m_K": 2.2, "conductivity_in_100_nm_grains_W_per_m_K": 1.7, "conductivity_by_axis_within_one_100_nm_grain_W_per_m_K": {"a": 1.4, "b": 1.1, "c": 2.6}, "frequency_below_which_heat_is_carried_in_100_nm_grains_cm-1": {"50%": 64, "90%": 159}, "percent_of_heat_by_the_lowest_three_branches_in_100_nm_grains": 41, "lattice_thermal_diffusivity_mm2_per_s": 1.4, "isochoric_heat_capacity_MJ_per_m3_K": 1.6, "heat_carriers": {"median_free_path_nm": 18, "median_speed_km_per_s": 2.6, "median_lifetime_ps": 6.0, "percent_of_heat_capacity_that_carries_half_the_heat": 1.0}, "heat_carriers_along_the_best_direction": {"median_speed_km_per_s": 1.9, "median_lifetime_ps": 4.7, "percent_of_heat_capacity_that_carries_half_the_heat": 1.5}, "heat_carriers_along_the_worst_direction": {"median_speed_km_per_s": 2.2, "median_lifetime_ps": 9.3, "percent_of_heat_capacity_that_carries_half_the_heat": 0.21}, "frequency_below_which_heat_is_carried_cm-1": {"50%": 52, "90%": 144}, "percent_of_heat_by_frequency_cm-1": {"0 to 40": 29, "40 to 60": 28, "60 to 80": 14, "80 to 100": 7, "100 to 120": 6, "120 to 140": 5, "140 to 160": 3, "160 to 180": 2, "180 to 200": 2, "over 200": 4}, "percent_of_heat_by_branch": {"1": 15, "2": 23, "3": 10, "4": 5, "5": 13, "6": 3, "7 to 78": 31}, "modes_that_carry_the_most_heat": [{"branch": 2, "at": "q = (0, 1/3, 1/13)", "equivalent_wavevectors": 4, "frequency_cm-1": 36, "speed_km_per_s": 3.4, "lifetime_ps": 35, "percent_of_heat": 4.9}, {"branch": 5, "at": "q = (0, 1/3, 0)", "equivalent_wavevectors": 2, "frequency_cm-1": 46, "speed_km_per_s": 5.1, "lifetime_ps": 16, "percent_of_heat": 3.6}, {"branch": 3, "at": "q = (0, 0, 1/13)", "equivalent_wavevectors": 2, "frequency_cm-1": 38, "speed_km_per_s": 5.5, "lifetime_ps": 19, "percent_of_heat": 3.4}, {"branch": 2, "at": "q = (1/5, 1/3, 1/13)", "equivalent_wavevectors": 8, "frequency_cm-1": 40, "speed_km_per_s": 3.1, "lifetime_ps": 16, "percent_of_heat": 3.3}, {"branch": 2, "at": "q = (1/5, 0, 1/13)", "equivalent_wavevectors": 4, "frequency_cm-1": 31, "speed_km_per_s": 3.3, "lifetime_ps": 25, "percent_of_heat": 2.8}, {"branch": 5, "at": "q = (0, 1/3, 1/13)", "equivalent_wavevectors": 4, "frequency_cm-1": 52, "speed_km_per_s": 4.3, "lifetime_ps": 9.5, "percent_of_heat": 2.1}, {"branch": 2, "at": "q = (1/5, 1/3, 0)", "equivalent_wavevectors": 4, "frequency_cm-1": 34, "speed_km_per_s": 3.4, "lifetime_ps": 14, "percent_of_heat": 2.0}, {"branch": 3, "at": "q = (1/5, 0, 0)", "equivalent_wavevectors": 2, "frequency_cm-1": 33, "speed_km_per_s": 5.2, "lifetime_ps": 13, "percent_of_heat": 1.9}], "heat_capacity_weighted_anharmonic_linewidth_percent_of_frequency": 2.2, "cubic_forces_at_classical_thermal_displacements_percent_of_harmonic": 19, "four_phonon_percent_of_heat_carrying_phonons_scattering": 6, "tunnelling_percent_of_conductivity": 11}, "structure": {"cell": {"a": 11.155, "b": 13.83, "c": 4.024}, "sites": [["Ca", "2a", 0, 0, 0], ["Ca", "4g", 0.0724, 0.2478, 0], ["Ca", "4g", 0.1585, 0.51, 0], ["Sn", "4h", 0.1779, 0.7235, 0.5], ["P", "4g", 0.1815, 0.8373, 0], ["P", "4h", 0.0022, 0.6138, 0.5], ["P", "4h", 0.1543, 0.0989, 0.5]], "relaxed_in": "r²SCAN", "starting_structure": "a calculated one from the Alexandria database"}, "ground_state": {"method": "r²SCAN", "program": "dft", "energy_above_hull_meV_per_atom": 14, "magnetic_order": "none"}, "notes_on_the_results": {"notes": ["The conductivity would be 6% higher without four-phonon scattering, and 1% lower in the relaxation-time approximation.", "Our own correction for the longest sound waves, which phono3py's mesh samples poorly, gives 13% of the conductivity.", "The grains' walls are taken to scatter every phonon. The conductivity in grains includes 0.25 W/(m K) of tunnelling, which was calculated again with the walls' scattering added to the modes' widths. The values by axis within one grain include tunnelling.", "Tunnelling isn't calculated again for the mean values without four-phonon scattering and with one isotope of each element, but is held at 0.25 W/(m K).", "By the fitted force constants, the lowest optical mode at Γ is 41 cm⁻¹, moving the atoms mostly along c, with 55% of its kinetic energy on Sn, 24% on P (13% on P1) and 21% on Ca (14% on Ca2); and the lowest mode of the waves that double the cell, at q = (0, 1/2, 0), is 27 cm⁻¹, moving the atoms mostly along c, with 44% of its kinetic energy on Sn, 29% on Ca (13% on Ca2 and 11% on Ca3) and 27% on P (11% on P1). Under 40 cm⁻¹ the fit can be off by tens of cm⁻¹, and can hide a weak instability. A mode can be low because its atoms are heavy, so these shares needn't show which atom is held most loosely.", "A separate calculation of its harmonic spectrum, by frozen waves, found no imaginary mode at its own wavevectors.", "The remaining notes are on the crystal's structure and ground state.", "Another structure of this formula, one built by analogy with a form of Ca₅Sn₂As₆, in space group Pbam too but with its atoms arranged differently, lies 11 meV per atom below the crystal.", "At its size, the gap in r²SCAN is typically 20 to 40% too narrow, by our tests, and can be under half the real one."]}, "run_times": {"this_property": ["Drawing of randomly displaced supercells: 2 s on 4 vCPUs (AMD EPYC).", "r²SCAN single point, 58 runs: from 8 s (78 atoms, 4 k-points) to 2.5 min (130 atoms, 2×2×2 k-mesh) on 16 vCPUs, summing to 37 min.", "r²SCAN DFPT permittivity and Born charges with their ground state (26 atoms, 72 k-points, 280-point k-mesh for the density and further k-points of its own for the field's response): 3.0 min on 16 vCPUs (Intel Xeon).", "phono3py and FourPhonon, phonon Boltzmann transport with three-phonon scattering and randomly sampled four-phonon processes, after a fit of force constants to given forces (26 atoms, 195 three-phonon q-points): 5.9 min on 16 vCPUs (AMD EPYC).", "Together these used 12 vCPU-hours."]}}